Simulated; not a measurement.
{"formula": "Cs3In2Cl7", "space_group": "I4/mmm", "property": "plasma frequency and Fermi velocity", "method": {"name": "r²SCAN+rVV10", "program": "The DFT code and BoltzTraP2 26.3.1", "known_error": "In our tests on 28 metals, its plasma frequencies missed the measured ones by 13% in the median and were mostly too high, most of all in the magnets Fe and FeSn, at 1.7 and 2.6 times the measured."}, "notes": ["BoltzTraP2 interpolated the bands from 157 irreducible k-points. The sums over the Fermi surface are at 300 K, without spin–orbit coupling. The plasma frequency is Drude's, unscreened. All electrons are taken to have one mean free path λ, which isn't calculated. Correlations that make electrons heavier are left out."], "caution": "Some of these results are doubtful; see the notes after them.", "values": {"plasma_frequency_eV": 2.36, "rms_fermi_velocity_1e5_m_per_s": 6.34, "resistivity_times_mean_free_path_1e-16_ohm_m2": 60.8, "lowest_plasma_frequency_eV": 0.03, "highest_plasma_frequency_eV": 2.89, "resistivity_times_mean_free_path_along_best_axis_1e-16_ohm_m2": 40.6, "resistivity_times_mean_free_path_along_worst_axis_1e-16_ohm_m2": null}, "structure": {"cell": {"a": 5.342, "c": 27.892}, "sites": [["Cs", "2a", 0, 0, 0], ["Cs", "4e", 0, 0, 0.1822], ["In", "4e", 0, 0, 0.4016], ["Cl", "2b", 0, 0, 0.5], ["Cl", "4e", 0, 0, 0.3046], ["Cl", "8g", 0, 0.5, 0.096]], "relaxed_in": "r²SCAN+rVV10", "starting_structure": "a calculated one from the Alexandria database"}, "ground_state": {"method": "r²SCAN+rVV10", "program": "dft", "energy_above_hull_meV_per_atom": 72, "magnetic_order": "none"}, "notes_on_the_results": {"notes": ["The plasma frequency is 2.89 eV in the ab plane and 0.03 along c, with a root mean square of 2.36. On their own k-mesh, these sums have 0.18 states per eV and atom at the Fermi level.", "The resistivity times λ is 40.6 × 10⁻¹⁶ Ω m² in the ab plane and over 100000 along c, with a harmonic mean of 60.8. A product of over 999 isn't given as a value, since it is only rough, and the k-mesh's noise can make it far too low.", "A plasma frequency under 0.2 eV may be mostly the k-mesh's noise.", "The remaining notes are on the crystal's structure and ground state.", "In our runs, under 1% of the halogen-rich crystals that began from a measured structure were metals without moments. So the real crystal may distort, split its valences or take moments, and have a gap, though HSE06 seldom opened one in such a metal's own structure."]}, "run_times": {"this_property": ["r²SCAN+rVV10 single point with band energies, 5 runs (12 atoms, 128 k-points): from 11 s (bands at 30 k-points) to 50 s (bands at 320 k-points) on 16 vCPUs (Intel Xeon), summing to 2.6 min.", "BoltzTraP2, band interpolation and Boltzmann transport, 3 runs (12 atoms, 2 bands): from 3 s (30 irreducible k-points) to 3 s (157 irreducible k-points) on 4 vCPUs (AMD EPYC), summing to 9 s.", "Together these used 43 vCPU-minutes."]}}